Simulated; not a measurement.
{"formula": "Ag3NpBr8", "space_group": "R-3m", "property": "relaxed structure and formation energy", "method": {"name": "r²SCAN+rVV10", "program": "dft", "known_error": "On compounds of Pa to Cm in our tests, with or without rVV10, it missed over 50 measured formation enthalpies by 0.07 to 0.08 eV per atom and 147 volumes by 2.2% on average."}, "notes": ["A learned potential took the relaxation's first steps, and DFT finished it. No distortion of lower symmetry was looked for, except any that an order of spins or orbitals brings, so the crystal may be unstable against one.", "The values with spin–orbit coupling rest on a further run, with no atom moved and the spins started along c. All the others leave it out. With Pa to Cm we haven't tested the coupling's effect on the formation energy against measurement, and it can differ much between functionals and between programs.", "The hull is built from a list of measured and predicted phases of these elements, in the same method. Most of those were relaxed by a learned potential and then loosely by DFT, which in a few left the potential's cell as it was.", "In our tests the cohesive energies of 22 transition metals missed by 0.4 eV per atom on average, and a compound carries its elements' errors in proportion.", "In our tests the cohesive energies of Th to Cm missed by up to 1 eV per atom.", "The states at the Fermi level are averaged over about 0.1 eV.", "A label such as Br1 counts that element's sites, in the structure's order.", "The formation energy is relative to fcc Ag, α-Np and solid Br₂.", "Our list of phases has no other structure of this formula, so none was compared.", "A partly filled 5f shell has several states in r²SCAN, and a calculation can end in one that is up to 0.1 eV per atom above the lowest, with another gap and another ranking of the magnetic orders.", "The moments on neptunium are the spins alone, without the orbital moment, which opposes the spin and is usually as large or larger. The real moments on neptunium, and their order, may be quite different, or they may vanish.", "Neptunium has no stable isotope, so this crystal is radioactive.", "Without a U, r²SCAN+rVV10 can turn an insulating oxide or halide with moments into a metal.", "r²SCAN+rVV10 can give a metal moments that are too large, or that the real one lacks, and can choose the wrong order."], "values": {"formation_energy_eV_per_atom": -0.896, "energy_above_hull_meV_per_atom": 5, "cohesive_energy_eV_per_atom": 3.09, "band_gap_eV": 0.0, "states_at_fermi_level_per_eV_per_atom": 0.6, "unenhanced_sommerfeld_coefficient_mJ_per_K2_per_mol_of_atoms": 1.42, "density_g_per_cm3": 5.73, "volume_Å3_per_atom": 28.98, "magnetic_order": "ferromagnetic", "kind_of_order_is_decided_in_this_method": true, "net_moment_μB_per_formula_unit": 2.0, "formation_energy_with_spin_orbit_eV_per_atom": -0.892, "band_gap_with_spin_orbit_eV": 0.0, "states_at_fermi_level_with_spin_orbit_per_eV_per_atom": 0.62, "dimensions_of_bonding": 2, "is_polar": false, "nearest_neighbours_Å": {"Ag–Br": 2.68, "Np–Br": 2.77}, "neighbours": {"Ag": "6 Br (2 at 2.68 and 4 at 2.90 Å) [AgBr₆ octahedron]", "Np": "6 Br at 2.77 Å [NpBr₆ octahedron]", "Br1": "3 Ag at 2.68 Å", "Br2": "1 Np at 2.77 Å and 2 Ag at 2.90 Å"}, "lowest_mixture_of_other_formulas": [{"formula": "Ag2NpBr6", "space_group": "R-3", "share_of_atoms": 0.75, "formation_energy_eV_per_atom": -1.099, "structure_is_from": "Alexandria"}, {"formula": "Ag3Br4", "space_group": "C2/m", "share_of_atoms": 0.194, "formation_energy_eV_per_atom": -0.397, "structure_is_by_analogy": true}, {"formula": "Br2", "share_of_atoms": 0.056}], "energy_above_that_mixture_meV_per_atom": 5}, "structure": {"cell": {"a": 8.013, "c": 18.76}, "sites": [["Ag", "9d", 0.5, 0, 0.5], ["Np", "3b", 0, 0, 0.5], ["Br", "6c", 0, 0, 0.2388], ["Br", "18h", 0.1593, 0.8407, 0.5893]], "relaxed_in": "r²SCAN+rVV10", "before_relaxation": {"source": "a guess, made by putting other elements into a known structure and scaling its cell", "space_group": "C2/m", "cell": {"a": 14.491, "b": 8.718, "c": 8.35, "beta": 122.07}, "sites": [["Ag", "2a", 0, 0, 0], ["Ag", "4f", 0.25, 0.25, 0.5], ["Np", "2b", 0, 0.5, 0], ["Br", "4i", 0.2217, 0, 0.2737], ["Br", "4i", 0.2716, 0, 0.7857], ["Br", "8j", 0.0059, 0.2748, 0.7659]]}}, "notes_on_the_results": {"notes": ["The crystal's relaxation began in space group C2/m with 12 atoms in the primitive cell, and ended within 0.03 Å of the higher symmetry of space group R-3m.", "Through its 6 Br, Ag shares edges with 4 Ag and 2 Np. Through its 6 Br, Np shares edges with 6 Ag.", "The strongest bonds, judged by their lengths, form layers, and the shortest contact between those is Br–Br at 3.78 Å.", "Its Fermi level lies about 0.1 eV below a gap of about 0.7 eV, with 2 holes between them for every 24 atoms. r²SCAN puts the filled 5f levels of neptunium too high and the empty ones too low, which can close a gap, and then makes its magnetic order unreliable."]}, "run_times": {"relaxation_and_ground_state": ["The learned potential PET-OMat, first guess at the structure, which DFT may not use (12 atoms): 9 s on 4 vCPUs (Intel Xeon).", "r²SCAN+rVV10 single point, 2 runs (12 atoms): 2.8 min (75 k-points, light settings) and 3.8 min (3×3×3 k-mesh, spin-polarised) on 4 vCPUs (Intel Xeon).", "r²SCAN+rVV10 single point, 20 runs (spin-polarised): from 21 s (12 atoms, 4×4×4 k-mesh, light settings) to 14 min (48 atoms, 20 k-points, light settings) on 16 vCPUs (Intel Xeon), summing to 33 min.", "r²SCAN+rVV10 relaxation, 10 runs (spin-polarised): from 2.8 min (12 atoms, 294 k-points, 2 steps) to 3.1 h (48 atoms, 36 k-points, 12 steps) on 16 vCPUs (Intel Xeon), summing to 4.9 h.", "r²SCAN+rVV10 relaxation, 2 runs (spin-polarised): 53 min (24 atoms, 60 k-points, 8 steps) and 4.0 h (48 atoms, 84 k-points, 5 steps) on 32 vCPUs (Intel Xeon).", "r²SCAN+rVV10 relaxation, with its SCF unconverged, 3 runs (spin-polarised): from 13 min (24 atoms, 60 k-points) to 83 min (48 atoms, 84 k-points) on 16 vCPUs (Intel Xeon), summing to 2.2 h.", "r²SCAN+rVV10 relaxation, out of memory (48 atoms, 36 k-points, spin-polarised): 5 s on 32 vCPUs (Intel Xeon).", "r²SCAN+rVV10 single point with band energies, with its SCF unconverged, 2 runs (24 atoms, 126 k-points, spin-polarised): 16 min (bands at 7 k-points) and 27 min (bands at 176 k-points) on 16 vCPUs (Intel Xeon).", "r²SCAN+rVV10 single point with band energies, 2 runs (24 atoms, 126 k-points, spin-polarised): 17 min (bands at 7 k-points) and 25 min (bands at 176 k-points) on 32 vCPUs (Intel Xeon).", "r²SCAN+rVV10 single point with density of states (24 atoms, 36 k-points, 288-point k-mesh for the density of states, spin-polarised): 22 min on 16 vCPUs (Intel Xeon).", "r²SCAN+rVV10+SOC single point with density of states (24 atoms, 36 k-points, 288-point k-mesh for the density of states): 28 min on 32 vCPUs (Intel Xeon).", "Together these used 335 vCPU-hours."]}}